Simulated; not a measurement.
{"formula": "SrWO4", "space_group": "I4_1/a", "property": "relaxed structure and ground state", "method": {"name": "r²SCAN+D4", "program": "dft", "in_general": "The crystal is relaxed with density functional theory in a plane-wave PAW code, using r²SCAN+D4, with spin. That is r²SCAN, a meta-GGA functional, with the D4 correction for dispersion forces. DFT starts from a learned potential's guess (PET-MAD or PET-OMat) where that lies near the starting structure, and from the starting structure too where the guess goes far. A few collinear magnetic orders are tried wherever a moment survives, and the relaxation keeps the starting symmetry unless such an order lowers it. All this is at 0 K, for perfectly ordered crystals, without zero-point energy, spin–orbit coupling or a Hubbard U. D4 adds an attraction between pairs of atoms, whose strength goes by their elements, their numbers of neighbours and their estimated charges, and a term for triples. For many elements the pairs' strength can change abruptly with the number of neighbours, which put steps of up to 40 meV per atom in the energies of their measured crystals as we scaled the cells. Such steps turned up with Be, Na, Mg, K, Ca, Cr, Mn, Fe, Co, Ni, Rb, Sr, Tc, Ru, Pd, In, Sn, Cs, Ba, Eu, Re, Os, Tl and Pb, though seldom with some of them. Smaller ones, of up to about 7 meV per atom, also turned up with some of the other elements, most often Mo and W."}, "notes": ["The dispersion term of r²SCAN+D4 can change abruptly with an atom's number of neighbours. As we scaled measured crystals' cells, this put steps of up to 14 meV per atom in the energies of some with Sr. We didn't check this crystal or its elements' references for such a step. One could make its cell and energy wrong."], "values": {"volume_Å3_per_atom": 14.58, "density_g_per_cm3": 6.37, "formation_energy_eV_per_atom": -2.919, "band_gap_eV": 4.97, "least_direct_gap_eV": 4.97, "magnetic_order": "none"}, "structure": {"origin_choice": 2, "cell": {"a": 5.424, "c": 11.892}, "sites": [["Sr", "4a", 0, 0.25, 0.125], ["W", "4b", 0, 0.25, 0.625], ["O", "16f", 0.1417, 0.015, 0.7079]], "relaxed_in": "r²SCAN+D4", "starting_structure": "a calculated one from the Materials Project", "before_relaxation": {"space_group": "I4_1/a", "origin_choice": 2, "cell": {"a": 5.44, "c": 11.94}, "sites": [["Sr", "4a", 0, 0.25, 0.125], ["W", "4b", 0, 0.25, 0.625], ["O", "16f", 0.1422, 0.0144, 0.708]]}}, "notes_on_the_results": {"notes": ["Relaxed SrWO₄: space group I4_1/a, 12 atoms in the primitive cell, 14.58 Å³ per atom, 6.37 g/cm³", "Neighbours: Sr has 8 O (4 at 2.57 and 4 at 2.61 Å) [SrO₈ triangular dodecahedron]. W has 4 O at 1.79 Å [WO₄ tetrahedron]. O has 1 W at 1.79 Å and 2 Sr at 2.57 and 2.61 Å. The shortest Sr–W distance is 3.84 Å.", "Formation energy: −2.919 eV per atom, from fcc Sr (space group Fm-3m, ferromagnetic in r²SCAN+D4, unlike the real metal; the moments lower it by about 8 meV per atom), bcc W (space group Im-3m) and O₂ molecules.", "Magnetism: no moments survive from a start with parallel spins.", "Band gap (r²SCAN+D4): 4.97 eV, direct, at Γ."]}, "run_times": {"this_calculation": ["r²SCAN+D4 single point, 2 runs (12 atoms): 18 s (75 k-points, spin-polarised) and 19 s (200 k-points) on 4 vCPUs (Intel Xeon).", "r²SCAN+D4 relaxation (12 atoms, 75 k-points, 5 steps): 19 s on 4 vCPUs (Intel Xeon).", "r²SCAN+D4 single point with band energies, 2 runs (12 atoms, 75 k-points): 6 s (bands at 49 k-points) and 9 s (bands at 3 k-points) on 4 vCPUs.", "Together these used 4.7 vCPU-minutes."]}}